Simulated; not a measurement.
{"formula": "HfS2", "space_group": "P-3m1", "property": "point defect", "of": {"defect": "interstitial Hf"}, "method": {"name": "HSE06 supercell at one k-point, with the atoms held where r²SCAN+rVV10 left them after a search in PBEsol, and corrected for its size", "program": "VASP 6.6.1, with our DFT code for the band gap and the permittivities, and pydefect 0.10.1 for the correction", "known_error": "This sort of defect wasn't checked systematically, but donors' levels deeper than 0.1 eV were 0.3 eV from measured ones on average, and anion vacancies' 0.5 eV."}, "notes": ["Charges from +4 to +2 were calculated, in a supercell of 54 atoms whose images lie 10.9 Å apart. There, at one mean-value k-point, away from Γ, VASP relaxed ten defect structures with PBEsol, and then, with r²SCAN+rVV10, the best at each charge that the defect held. A relaxation stops, often at its first step in the second functional, once it is predicted to gain under 4 meV more in the first or 8 meV in the second, and that gain is counted. One that runs out of steps may have up to 50 meV left. The size correction (after Kumagai and Oba) uses a static permittivity of 5 to 36 by axis.", "VASP then ran HSE06 on three of the defect's structures and on the perfect cell, with the atoms held. Those are the states that were stable in r²SCAN or might become so, and the hybrid hasn't tested any other charge. The valence-band top is the perfect cell's highest level, moved by r²SCAN's step from its k-point to the true top, and the gap of 1.9 eV is HSE06's by our DFT code. These values leave out spin–orbit coupling, which hardly changes the ground state's gap.", "Each charge's spin was chosen in PBEsol, at a k-point that splits degenerate levels, so a higher one may be the true one. Only the nearest neighbours are listed, so longer bonds may be left out.", "A shallow level's depth isn't the hybrid's own, since the model takes its mass and permittivity from the study in r²SCAN.", "The remaining notes are on the crystal's structure and ground state.", "A crystal with this formula and space group has been made, but this one began from another, predicted structure, and needn't have the same arrangement of atoms.", "The gap in r²SCAN+rVV10 is typically 20 to 30% too narrow, by our tests."], "caution": "Some of these results are doubtful; see the notes after them.", "values": {"host_band_gap_eV": 1.86, "stable_charges": [4, 3, 2, 1, 0], "further_charges_may_be_stable": true, "transition_levels": [{"charges": "+4/+3", "above_valence_band_eV": null, "below_conduction_band_eV": null}, {"charges": "+3/+2", "above_valence_band_eV": null, "below_conduction_band_eV": null}, {"charges": "+2/+1", "above_valence_band_eV": null, "below_conduction_band_eV": null}, {"charges": "+1/0", "above_valence_band_eV": 1.83, "below_conduction_band_eV": 0.02, "kind": "shallow donor"}]}, "structure": {"cell": {"a": 3.63, "c": 5.88}, "sites": [["Hf", "1a", 0, 0, 0], ["S", "2d", "1/3", "2/3", 0.2446]], "relaxed_in": "r²SCAN+rVV10", "starting_structure": "a guess, made by putting other elements into another crystal's structure, and relaxing or resizing it with learned potentials"}, "ground_state": {"method": "r²SCAN+rVV10", "program": "our DFT code", "energy_above_hull_meV_per_atom": 0, "magnetic_order": "none"}, "notes_on_the_results": {"notes": ["A carrier is widely spread in the hybrid. In so small a cell its exchange with itself and the size correction then make its level too deep, so that isn't settled.", "As the Fermi level rises through the gap, the defect's charge goes from +4 to +3, then +2, then +1, then 0. (+4/+3) isn't settled, and came out 1.57 eV above the valence-band top and 0.28 eV below the conduction-band bottom. (+3/+2) isn't settled, and came out 1.60 eV above the valence-band top and 0.26 eV below the conduction-band bottom. (+2/+1) is shallow: no supercell had that charge, and a hydrogen-like model with a calculated band mass of 0.63 free-electron masses binds it by roughly 0.096 eV. (+1/0) is shallow: no supercell had that charge, and a hydrogen-like model with a calculated band mass of 0.63 free-electron masses binds it by roughly 0.024 eV. No negative state was found to be stable in the gap.", "Counting from the valence-band top, the study from r²SCAN+rVV10's energies, in the same gap, has (+4/+3) at 1.73 eV; (+3/+2) at 1.74 eV; (+2/+1) shallow, about 0.096 eV from the conduction-band bottom by a hydrogen-like model; (+1/0) shallow, about 0.024 eV from the conduction-band bottom by a hydrogen-like model. Not all of that study's levels are settled.", "At a charge of +4, it has 6 S at 2.53 Å. At a charge of +3, with one unpaired electron and 39% of the atoms' spin on one Hf, it has 6 S at 2.55 Å. At a charge of +2, it has 6 S at 2.56 Å.", "At a charge of +2 a carrier has a wide orbital, which in so small a cell gains up to 0.11 eV too much by exchange with itself, so it may be bound that much less.", "Where Hf has a partly filled d or f shell, its levels are less sure, since its structures and spins are r²SCAN's, and a hybrid too can misplace such a shell. No run was made at a charge of +1 and 0, so a deeper state there isn't ruled out. No run was made at a negative charge, since the search stops where PBEsol shows no level of the defect's own for more electrons, so such a state isn't ruled out.", "The remaining notes are on the crystal's structure and ground state.", "The crystal's relaxation began in space group P-3m1 with 9 atoms in the primitive cell, and ended within 0.03 Å of a smaller cell in that group.", "Only estimates put some other structures of this formula higher, so one may still be lower. They rest on stored DFT results in our DFT code's r²SCAN, shifted by a fit to the scale of our DFT code's r²SCAN+rVV10. Only the shift depends on structures that a learned potential relaxed."]}, "run_times": {"this_property": ["Our DFT code, r²SCAN single point, 2 runs (3 atoms): 4 s (196 k-points) and 5 s (700 k-points) on 4 vCPUs (AMD EPYC).", "Our DFT code, r²SCAN single point with band energies, 3 runs (3 atoms): from 6 s (196 k-points, bands at 119 k-points) to 6 s (320 k-points, bands at 4 k-points) on 4 vCPUs (AMD EPYC), summing to 18 s.", "Our DFT code, HSE06 single point with band energies (3 atoms, 288 k-points, bands at 4 k-points): 49 s on 16 vCPUs (Intel Xeon).", "Our DFT code, r²SCAN DFPT Γ-point phonons, permittivity and Born charges with their ground state (3 atoms, 288 k-points, further k-points of its own for the field's response): 27 s on 4 vCPUs (AMD EPYC).", "pydefect, finite-size charge corrections, 16 runs: 2 to 4 s each on 4 vCPUs, summing to 45 s.", "Its runs, timed or not, include those on the perfect crystal, and the semilocal search for the defect's structures."]}}